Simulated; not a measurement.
{"material": "HfO2 with Y on 12.5% of the cation sites and compensating vacancies on 3.12% of the O sites, with the dopants filling adjacent cation planes in turn, normal to the polar phase's b axis, stress-free", "wanted": "its permittivity, stiffness and piezoelectric constants", "series": ["HfO2 with 4 Y on cation sites and 2 anion vacancies, in a cell of 32 formula units, stress-free: the dopants' arrangement changes", "HfO2 with 4 X on cation sites and 2 anion vacancies, in a cell of 32 formula units, with the dopants filling adjacent cation planes in turn, normal to the polar phase's b axis, stress-free: the element X changes", "HfO2 with 2n Y on cation sites and n anion vacancies, in a cell of 32 formula units, with the dopants filling adjacent cation planes in turn, normal to the polar phase's b axis, stress-free: the number n changes"], "method": "Plane-wave PAW DFT in our DFT code, at 0 K, in a neutral periodic cell of 32 formula units, Hf28Y4O62, with a smooth cutoff centred at 570 eV (510 in HSE06). Structures were searched with the learned potential PET-MAD, and relaxed on the forces of r²SCAN+rVV10. Vacancies and guest anions are on the lowest sites that a search of each stress-free phase found. The search for the tetragonal phase leans against forms in which Hf and Zr lose their eighth bond, so such a form can lie lower. The cell's edges are relaxed and its angles held, but for the monoclinic one. Values in r²SCAN, PBEsol, LDA and HSE06 are each relaxed again in that functional, on its own lattice. Gaps are between the last filled and the first empty level on four k-points that include Γ, after a search for lower electronic states. Optical permittivities and Born charges are by perturbation theory, on k-points that our DFT code refines. The ions' harmonic response, the stiffness and the Berry phases are by finite differences on the k-point (¼, ¼, ¼), and in HSE06 on those four points.", "definitions": "Permittivities are relative and at fixed strain, stiffnesses are at fixed field, and piezoelectric constants are the proper ones. All are those of one domain, with no part from moving walls, hopping defects or a change of phase. Axes 1, 2 and 3 are x, y and z, which lie along or near each cell's a, b and c. In the polar phase a is the long axis, and c points along the polarisation as counted from the fluorite structure. The tetragonal phase has a cell like the fluorite's, and its fourfold axis is that of its largest shift, which is usually a. d33f is along c, with the plane across it clamped. A mean is a third of the trace. The effective polar frequency is that at which one vibration with all the Born charges' strength would give the ions' part of the permittivity. The shifts are means along axis 3, for a field or a strain along it, and linearity is tested only there. Coordinations are Hoppe's effective ones.", "known_errors": ["Mean errors of r²SCAN+rVV10 against measurements at room temperature, with marks that were set beforehand: monoclinic and polar fluorites' static permittivity, 17% on 4 values (mark 25%); bulk yttria-stabilised zirconia's static permittivity, 21% on 4 values (mark 20%) and 44% on 1 change with doping, which misses; doped tetragonal and cubic films' static permittivity, 41% on 6 values (mark 25%), which misses; yttria-stabilised zirconia's optical permittivity, 9% on 1 value (mark 10%).", "For HfO2 and its alloys alone, the sizes were off by these amounts: static permittivity −31 to +145% (8 values).", "For ZrO2 and its alloys alone, the sizes were off by these amounts: static permittivity −11 to +27% (6 values); optical permittivity +9% (1 value).", "Laboratories differ by up to about half on these permittivities. Stiffnesses, piezoelectric constants, strained films and uncompensated vacancies weren't checked against measurements.", "Against denser k-meshes, in one or two doped cells, the semilocal permittivities, stiffnesses and e33 moved by 0.2% at most, and the shears' e by under 2%, but the one k-point splits tetragonal HfO2's two equal principal values by up to 6%.", "In 16 polar cells VASP, along our DFT code's patterns of shifts, differed on average by 2.9% in the ions' part of ε33, 3.7% in e33 and 0.6% in C33.", "In 3 doped hafnias, the standard deviation between two or three quasi-random arrangements was 0 to 2% in the monoclinic phase's mean static permittivity, 1 to 5% in the polar one's, 18 to 39% in the tetragonal one's and 7 to 43% in e33.", "In 5 doped zirconias, the standard deviation between two or three quasi-random arrangements was 0 to 1% in the monoclinic phase's mean static permittivity, 1 to 10% in the polar one's, 2 to 7% in the tetragonal one's and 3 to 32% in e33."], "doubts": ["Some of these results are doubtful; see the notes after them."], "phases": {"polar orthorhombic (Pca2₁)": {"mean_static_permittivity": {"r²SCAN+rVV10": 21.7, "r²SCAN": 22.3, "PBEsol": 23.1, "LDA": 22.0, "HSE06": 21.5}, "static_permittivity_11_22_33": {"r²SCAN+rVV10": [19.3, 22.0, 24.0], "r²SCAN": [19.7, 22.8, 24.5], "PBEsol": [20.5, 23.8, 25.0], "LDA": [19.6, 22.6, 23.8], "HSE06": [19.0, 21.8, 23.7]}, "mean_optical_permittivity": {"r²SCAN+rVV10": 4.6, "r²SCAN": 4.57, "PBEsol": 4.99, "LDA": 5.01, "HSE06": 4.29}, "e33_C_per_m2": {"r²SCAN+rVV10": -1.05, "r²SCAN": -0.99, "PBEsol": -0.99, "LDA": -1.07, "HSE06": -0.92}, "e31_C_per_m2": {"r²SCAN+rVV10": -0.97, "r²SCAN": -1.24, "PBEsol": -0.89, "LDA": -0.66, "HSE06": -1.17}, "e32_C_per_m2": {"r²SCAN+rVV10": -1.26, "r²SCAN": -1.26, "PBEsol": -1.19, "LDA": -1.19, "HSE06": -1.16}, "e15_C_per_m2": {"r²SCAN+rVV10": 0.0, "r²SCAN": -0.1, "PBEsol": 0.0, "LDA": 0.11, "HSE06": -0.12}, "e24_C_per_m2": {"r²SCAN+rVV10": 0.55, "r²SCAN": 0.53, "PBEsol": 0.58, "LDA": 0.61, "HSE06": 0.47}, "d33_pm_per_V": {"r²SCAN+rVV10": -1.7, "r²SCAN": -1.3, "PBEsol": -1.6, "LDA": -2.0, "HSE06": -1.2}, "d31_pm_per_V": {"r²SCAN+rVV10": -1.3, "r²SCAN": -2.4, "PBEsol": -1.2, "LDA": -0.1, "HSE06": -2.4}, "d32_pm_per_V": {"r²SCAN+rVV10": -2.2, "r²SCAN": -2.0, "PBEsol": -2.3, "LDA": -2.4, "HSE06": -1.8}, "d15_pm_per_V": {"r²SCAN+rVV10": 0.1, "r²SCAN": -1.5, "PBEsol": 0.0, "LDA": 1.5, "HSE06": -1.9}, "d24_pm_per_V": {"r²SCAN+rVV10": 6.6, "r²SCAN": 6.5, "PBEsol": 7.6, "LDA": 7.3, "HSE06": 5.8}, "d33f_pm_per_V": {"r²SCAN+rVV10": -2.77, "r²SCAN": -2.63, "PBEsol": -2.72, "LDA": -2.84, "HSE06": -2.4}, "C11_C22_C33_GPa": {"r²SCAN+rVV10": [365, 389, 388], "r²SCAN": [347, 384, 386], "PBEsol": [349, 372, 372], "LDA": [383, 393, 389], "HSE06": [343, 391, 391]}, "C23_C13_C12_GPa": {"r²SCAN+rVV10": [128, 112, 142], "r²SCAN": [124, 103, 132], "PBEsol": [124, 110, 137], "LDA": [134, 125, 154], "HSE06": [124, 99, 129]}, "C44_C55_C66_GPa": {"r²SCAN+rVV10": [82, 71, 107], "r²SCAN": [80, 66, 103], "PBEsol": [76, 65, 100], "LDA": [82, 71, 109], "HSE06": [81, 64, 103]}, "Hill_bulk_and_shear_moduli_GPa": {"r²SCAN+rVV10": [211, 100], "r²SCAN": [203, 97], "PBEsol": [203, 93], "LDA": [221, 100], "HSE06": [202, 97]}, "gap_eV": {"r²SCAN+rVV10": 4.24, "r²SCAN": 4.31, "PBEsol": 3.82, "LDA": 3.8, "HSE06": 5.43}, "lattice_constants_A": {"r²SCAN+rVV10": [5.232, 5.068, 5.089], "r²SCAN": [5.249, 5.08, 5.105], "PBEsol": [5.227, 5.066, 5.087], "LDA": [5.179, 5.026, 5.042], "HSE06": [5.245, 5.084, 5.105]}, "what_explains_them_in_r²SCAN+rVV10": {"volume_per_cation_site_A3": 33.73, "density_g_per_cm3": 9.761, "by_element": {"Y": {"coordination": 6.5, "bond_A": 2.269, "bader_charge_e": 2.24, "mean_born_charge_e": 3.96, "shift_against_O_pm_per_MV_per_cm": 1.04, "shift_against_O_pm_per_percent_of_strain": -1.75}, "Hf": {"coordination": 6.6, "bond_A": 2.127, "bader_charge_e": 2.72, "mean_born_charge_e": 5.12, "shift_against_O_pm_per_MV_per_cm": 0.81, "shift_against_O_pm_per_percent_of_strain": -0.7}, "O": {"coordination": 3.4, "bond_A": 2.138, "bader_charge_e": -1.37, "mean_born_charge_e": -2.57}}, "largest_shear_stress_that_the_held_shape_leaves_GPa": 1.1, "anions'_mean_polar_shift_A": 0.243, "vacancies'_and_guest_anions'_sites": [{"what": "anion vacancy", "bonded_sites": ["Hf", "Y", "Y"], "nearest_dopant_A": 2.1, "nearest_vacancy_A": 3.0}, {"what": "anion vacancy", "bonded_sites": ["Hf", "Hf", "Y"], "nearest_dopant_A": 2.0, "nearest_vacancy_A": 3.0}], "effective_polar_frequency_per_cm": 293, "ions'_part_of_the_permittivity_33": {"linear": 19.4, "between fields of ±1 MV/cm": 19.4}, "with_the_ions_clamped": {"e33_C_per_m2": 0.49, "C33_GPa": 435}, "ions'_part_of_e33_C_per_m2": {"linear": -1.54, "between strains of ±0.5%": -1.54}}}, "tetragonal (P4₂/nmc)": {"mean_static_permittivity": {"r²SCAN+rVV10": 25.4, "r²SCAN": 26.8, "PBEsol": 27.2, "LDA": 25.6, "HSE06": 25.3}, "static_permittivity's_principal_values": {"r²SCAN+rVV10": [22.1, 25.4, 28.8], "r²SCAN": [22.6, 26.5, 31.3], "PBEsol": [23.6, 27.1, 31.1], "LDA": [22.6, 25.4, 28.6], "HSE06": [21.8, 25.4, 28.7]}, "mean_optical_permittivity": {"r²SCAN+rVV10": 4.62, "r²SCAN": 4.6, "PBEsol": 5.01, "LDA": 5.04, "HSE06": 4.32}, "Hill_bulk_and_shear_moduli_GPa": {"r²SCAN+rVV10": [219, 87]}, "gap_eV": {"r²SCAN+rVV10": 4.79, "r²SCAN": 4.81, "PBEsol": 4.23, "LDA": 4.21, "HSE06": 5.97}, "lattice_constants_A": {"r²SCAN+rVV10": [5.135, 5.105, 5.111], "r²SCAN": [5.152, 5.117, 5.123], "PBEsol": [5.13, 5.101, 5.108], "LDA": [5.08, 5.058, 5.065], "HSE06": [5.149, 5.116, 5.121]}, "share_of_Hf_and_Zr_with_eight_bonds_of_those_that_vacancies_allow": {"r²SCAN+rVV10": 0.43, "r²SCAN": 0.43, "PBEsol": 0.43, "LDA": 0.43, "HSE06": 0.43}, "what_explains_them_in_r²SCAN+rVV10": {"volume_per_cation_site_A3": 33.49, "density_g_per_cm3": 9.832, "by_element": {"Y": {"coordination": 7.4, "bond_A": 2.296, "bader_charge_e": 2.25, "mean_born_charge_e": 3.98, "shift_against_O_pm_per_MV_per_cm": 1.12}, "Hf": {"coordination": 6.7, "bond_A": 2.138, "bader_charge_e": 2.73, "mean_born_charge_e": 5.17, "shift_against_O_pm_per_MV_per_cm": 0.96}, "O": {"coordination": 3.5, "bond_A": 2.154, "bader_charge_e": -1.38, "mean_born_charge_e": -2.59}}, "largest_shear_stress_that_the_held_shape_leaves_GPa": 0.8, "anions'_mean_tetragonal_shift_along_a_b_c_A": [0.17, 0.03, 0.06], "vacancies'_and_guest_anions'_sites": [{"what": "anion vacancy", "bonded_sites": ["Hf", "Hf", "Hf", "Hf"], "nearest_dopant_A": 4.0, "nearest_vacancy_A": 5.7}, {"what": "anion vacancy", "bonded_sites": ["Hf", "Hf", "Y", "Y"], "nearest_dopant_A": 2.1, "nearest_vacancy_A": 5.7}], "effective_polar_frequency_per_cm": 267, "ions'_part_of_the_permittivity_33": {"linear": 24.1, "between fields of ±1 MV/cm": 24.2}}}, "monoclinic (P2₁/c)": {"mean_static_permittivity": {"r²SCAN+rVV10": 17.2, "r²SCAN": 17.5, "PBEsol": 18.0, "LDA": 17.2, "HSE06": 16.8}, "static_permittivity's_principal_values": {"r²SCAN+rVV10": [14.9, 18.0, 18.6], "r²SCAN": [15.1, 18.4, 18.9], "PBEsol": [15.5, 18.9, 19.6], "LDA": [14.7, 18.0, 18.8], "HSE06": [14.7, 17.6, 18.0]}, "mean_optical_permittivity": {"r²SCAN+rVV10": 4.46, "r²SCAN": 4.43, "PBEsol": 4.82, "LDA": 4.85, "HSE06": 4.15}, "Hill_bulk_and_shear_moduli_GPa": {"r²SCAN+rVV10": [180, 91]}, "gap_eV": {"r²SCAN+rVV10": 3.99, "r²SCAN": 4.06, "PBEsol": 3.61, "LDA": 3.56, "HSE06": 5.19}, "lattice_constants_A": {"r²SCAN+rVV10": [5.277, 5.144, 5.204], "r²SCAN": [5.307, 5.166, 5.207], "PBEsol": [5.285, 5.15, 5.198], "LDA": [5.231, 5.103, 5.16], "HSE06": [5.313, 5.178, 5.201]}, "what_explains_them_in_r²SCAN+rVV10": {"angles_deg": [90.0, 90.0, 98.8], "volume_per_cation_site_A3": 34.9, "density_g_per_cm3": 9.435, "by_element": {"Y": {"coordination": 6.1, "bond_A": 2.234, "bader_charge_e": 2.22, "mean_born_charge_e": 3.88, "shift_against_O_pm_per_MV_per_cm": 0.5}, "Hf": {"coordination": 6.6, "bond_A": 2.124, "bader_charge_e": 2.72, "mean_born_charge_e": 5.07, "shift_against_O_pm_per_MV_per_cm": 0.52}, "O": {"coordination": 3.4, "bond_A": 2.134, "bader_charge_e": -1.37, "mean_born_charge_e": -2.54}}, "largest_shear_stress_that_the_held_shape_leaves_GPa": 0.3, "vacancies'_and_guest_anions'_sites": [{"what": "anion vacancy", "bonded_sites": ["Hf", "Y", "Y"], "nearest_dopant_A": 2.0, "nearest_vacancy_A": 4.0}, {"what": "anion vacancy", "bonded_sites": ["Hf", "Hf", "Y"], "nearest_dopant_A": 2.1, "nearest_vacancy_A": 4.0}], "effective_polar_frequency_per_cm": 335, "ions'_part_of_the_permittivity_33": {"linear": 13.4, "between fields of ±1 MV/cm": 13.4}}}}, "changes": {"from": "HfO2 with Y on 12.5% of the cation sites and compensating vacancies on 3.12% of the O sites, stress-free", "the polar phase's mean static permittivity": {"r²SCAN+rVV10": -0.3, "r²SCAN": 0.1, "PBEsol": -0.5, "LDA": -0.7, "HSE06": -0.3, "methods_agree_on_the_sign": "too close to tell"}, "the polar phase's e33, in C/m²": {"r²SCAN+rVV10": -0.34, "r²SCAN": -0.32, "PBEsol": -0.38, "LDA": -0.3, "HSE06": -0.34, "methods_agree_on_the_sign": "yes"}, "the polar phase's d33 with its plane clamped, in pm/V": {"r²SCAN+rVV10": -1.18, "r²SCAN": -1.02, "PBEsol": -1.42, "LDA": -1.08, "HSE06": -1.1, "methods_agree_on_the_sign": "yes"}, "the tetragonal phase's mean static permittivity": {"methods_agree_on_the_sign": "yes", "note": "In at least one method the other case's tetragonal cell is far from its pure phase and is stable only as it's held."}, "the monoclinic phase's mean static permittivity": {"r²SCAN+rVV10": 0.1, "r²SCAN": 0.0, "PBEsol": 0.0, "LDA": 0.0, "HSE06": 0.0, "methods_agree_on_the_sign": "too close to tell"}}, "r²SCAN+rVV10_structure_of_the_polar_phase": {"cell_A": [[10.463, 0.0, 0.0], [0.0, 10.136, 0.0], [0.0, 0.0, 10.179]], "fractional_positions": {"Y": "0.9956 0.9953 0.9944; 0.9930 0.9869 0.5107; 0.7516 0.9896 0.2398; 0.2487 0.9998 0.2475", "Hf": "0.0166 0.7523 0.7507; 0.0106 0.7588 0.2474; 0.9826 0.4953 0.9999; 0.9803 0.4903 0.4993; 0.0106 0.2668 0.7638; 0.0238 0.2835 0.2514; 0.7656 0.9859 0.7432; 0.7357 0.7573 0.9977; 0.7358 0.7608 0.4955; 0.7638 0.4897 0.7489; 0.7635 0.4940 0.2494; 0.7323 0.2555 0.0045; 0.7292 0.2566 0.5017; 0.4840 0.9849 0.9987; 0.4772 0.9879 0.5017; 0.5175 0.7559 0.7491; 0.5106 0.7598 0.2484; 0.4861 0.4898 0.9979; 0.4869 0.4944 0.5026; 0.5173 0.2530 0.7518; 0.5178 0.2603 0.2539; 0.2655 0.9838 0.7589; 0.2338 0.7533 0.0014; 0.2347 0.7554 0.4954; 0.2679 0.4871 0.7485; 0.2709 0.4995 0.2491; 0.2388 0.2575 0.0043; 0.2517 0.2591 0.4925", "O": "0.8656 0.8557 0.8703; 0.8767 0.8386 0.6277; 0.8690 0.8632 0.3745; 0.8770 0.8446 0.1212; 0.9311 0.5839 0.8194; 0.8129 0.5832 0.5648; 0.9326 0.5845 0.3221; 0.8138 0.5865 0.0675; 0.8669 0.3494 0.8774; 0.8876 0.3522 0.6265; 0.8689 0.3464 0.3753; 0.8873 0.3629 0.1268; 0.9417 0.0840 0.7743; 0.8123 0.0904 0.5572; 0.8379 0.1116 0.0794; 0.6181 0.8906 0.8695; 0.6323 0.8935 0.6210; 0.6040 0.8919 0.3766; 0.6242 0.8838 0.1156; 0.6824 0.6547 0.8181; 0.5679 0.6600 0.5703; 0.6857 0.6644 0.3152; 0.5669 0.6526 0.0694; 0.6175 0.3901 0.8754; 0.6332 0.3917 0.6271; 0.6172 0.4018 0.3757; 0.6339 0.3907 0.1263; 0.6857 0.1532 0.8274; 0.5623 0.1560 0.5766; 0.6764 0.1680 0.3294; 0.5763 0.1470 0.0846; 0.3707 0.8474 0.8761; 0.3837 0.8562 0.6279; 0.3661 0.8549 0.3792; 0.3809 0.8530 0.1234; 0.4332 0.5837 0.8163; 0.3149 0.5844 0.5704; 0.4345 0.5931 0.3235; 0.3195 0.5861 0.0694; 0.3658 0.3494 0.8721; 0.3889 0.3537 0.6231; 0.3693 0.3637 0.3723; 0.3864 0.3532 0.1235; 0.4327 0.0853 0.8179; 0.2951 0.0903 0.5842; 0.4083 0.1167 0.3474; 0.3293 0.0931 0.0597; 0.1254 0.8789 0.8704; 0.1388 0.8803 0.6301; 0.1124 0.8781 0.3756; 0.1299 0.8773 0.1225; 0.1817 0.6463 0.8244; 0.0697 0.6448 0.5771; 0.1826 0.6568 0.3194; 0.0675 0.6520 0.0723; 0.1180 0.3918 0.8810; 0.1355 0.3555 0.6269; 0.1283 0.4024 0.3770; 0.1350 0.3973 0.1280; 0.1680 0.1466 0.8437; 0.1039 0.1514 0.3946; 0.0995 0.1505 0.1256"}}, "notes_on_the_results": {"doubts": ["In every method the tetragonal cell has distorted with the cell's own period, and only 43% of the Hf and Zr that could have eight bonds keep them. That can halve its permittivity."]}, "run_times": ["one phase's search with PET-MAD, and its r²SCAN+rVV10 relaxations in our DFT code, 6 runs (94 atoms): 755 to 4,667 s each on 8 vCPUs (Intel Xeon).", "r²SCAN+rVV10 relaxations and responses to fields and strains, for 3 phases, in our DFT code (94 atoms): 11,316 s on 16 vCPUs (Intel Xeon).", "the phases relaxed again in r²SCAN, in our DFT code, with steps from PET-MAD (94 atoms): 252 s on 8 vCPUs (Intel Xeon).", "r²SCAN relaxations and responses to fields and strains, for 3 phases, in our DFT code (94 atoms): 5,655 s on 16 vCPUs (Intel Xeon).", "the phases relaxed again in PBEsol, in our DFT code, with steps from PET-MAD (94 atoms): 117 s on 8 vCPUs (AMD EPYC).", "PBEsol relaxations and responses to fields and strains, for 3 phases, in our DFT code (94 atoms): 2,101 s on 16 vCPUs (Intel Xeon).", "the phases relaxed again in LDA, in our DFT code, with steps from PET-MAD (94 atoms): 174 s on 8 vCPUs (Intel Xeon).", "LDA relaxations and responses to fields and strains, for 3 phases, in our DFT code (94 atoms): 1,863 s on 16 vCPUs (Intel Xeon).", "HSE06 relaxations and responses to fields and strains, for 3 phases, in our DFT code (94 atoms): 511 s on one H100."]}